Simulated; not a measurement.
{"formula": "Er2Au", "space_group": "Pnma", "property": "relaxed structure and formation energy", "method": {"name": "r²SCAN", "program": "our DFT code", "known_error": "On compounds of trivalent lanthanides with 4f in the core in our tests, it missed measured volumes by 1.5% and five formation enthalpies by 0.1 eV per atom on average. Its competing phases and elements may have used one too. Put on one zero, their energies agreed within 0.13 meV per atom in nine of ten, but about one magnetic run in fifty ended in another state."}, "notes": ["A learned potential took the relaxation's first steps, and DFT finished it. No distortion of lower symmetry was looked for, except any that an order of spins or orbitals brings, so the crystal may be unstable against one.", "The values with spin–orbit coupling rest on a further run, with no atom moved. All the others leave it out. The coupling's change in the states at the Fermi level is from a coarse mesh of k-points, which in our tests left it up to 0.06 per eV per atom off.", "The hull is built from a list of measured and predicted phases of these elements, in the same method. Most of those were relaxed by a learned potential and then loosely by DFT, which in a few left the potential's cell as it was.", "The states at the Fermi level are averaged over about 0.1 eV.", "A label such as Er1 counts that element's sites, in the structure's order.", "Our list of phases has no other structure of this formula, so none was compared.", "Er is calculated as trivalent, with its 4f electrons held in the core, so their moment and levels are left out. Its PAW file is pslibrary's, regenerated with an added f projector that was set by agreement with VASP.", "Its values with spin–orbit coupling are our DFT code's without it, plus the changes that VASP finds in r²SCAN, since our DFT code can't add it with our PAW files that hold 4f electrons in the core."], "values": {"formation_energy_eV_per_atom": -0.74, "energy_above_hull_meV_per_atom": 0, "band_gap_eV": 0.0, "states_at_fermi_level_per_eV_per_atom": 0.79, "unenhanced_sommerfeld_coefficient_mJ_per_K2_per_mol_of_atoms": 1.87, "density_g_per_cm3": 11.73, "volume_Å3_per_atom": 25.08, "magnetic_order_without_4f_moments": "none", "formation_energy_with_spin_orbit_eV_per_atom": -0.749, "band_gap_with_spin_orbit_eV": 0.0, "states_at_fermi_level_with_spin_orbit_per_eV_per_atom": 0.72, "dimensions_of_bonding": 3, "is_polar": false, "nearest_neighbours_Å": {"Er–Au": 2.84}, "neighbours": {"Er1": "5 Au (1 at 2.89, 2 at 3.11 and 2 at 3.60 Å) and 8 Er at 3.41 to 3.74 Å", "Er2": "4 Au (1 at 2.84, 1 at 2.90 and 2 at 3.01 Å) and 8 Er at 3.41 to 3.69 Å", "Au": "9 Er (7 at 2.84 to 3.11 and 2 at 3.60 Å)"}, "lowest_mixture_of_other_formulas": [{"formula": "Er5Au2", "space_group": "C2/c", "share_of_atoms": 0.778, "formation_energy_eV_per_atom": -0.595, "structure_is_from": "Alexandria"}, {"formula": "ErAu", "space_group": "Cmcm", "share_of_atoms": 0.222, "formation_energy_eV_per_atom": -0.989, "structure_is_from": "the Materials Project"}], "energy_above_that_mixture_meV_per_atom": -57}, "structure": {"cell": {"a": 7.007, "b": 4.893, "c": 8.777}, "sites": [["Er", "4c", 0.012, 0.25, 0.1752], ["Er", "4c", 0.1478, 0.25, 0.582], ["Au", "4c", 0.2429, 0.25, 0.9031]], "relaxed_in": "r²SCAN", "before_relaxation": {"source": "a calculated one from the Materials Project", "space_group": "Pnma", "cell": {"a": 7.008, "b": 4.894, "c": 8.782}, "sites": [["Er", "4c", 0.013, 0.25, 0.1758], ["Er", "4c", 0.1479, 0.25, 0.5816], ["Au", "4c", 0.2425, 0.25, 0.9027]]}}, "notes_on_the_results": {"notes": ["The formation energy is relative to hcp Er (with weak ferromagnetic 5d moments in r²SCAN; another order or stacking of that metal may lie slightly lower) and fcc Au.", "The relaxed crystal is itself among the listed phases, one from the Materials Project, and the Materials Project or the COD lists a sample in its space group.", "Formation energies here have false steps from one lanthanide to the next. The energy above the hull mostly cancels these steps. These calculations overstate the lanthanides' contraction. In our r²SCAN tests against measured cells, insulators' volumes were typically 2% too large with Pr or Nd and 1 to 2% too small with Dy to Tm, against 0.5% too large with Y, La or Lu.", "No lower state came from starting with parallel or opposed spins.", "In r²SCAN the crystal came out without moments, but a metal with much Er can have a lower state with weak 5d moments, as the element has. Its formation energy, and any height above the hull, would then be slightly too high."]}, "run_times": {"relaxation_and_ground_state": ["The learned potential PET-OMat, first guess at the structure, which DFT may not use (12 atoms): 10 s on 4 vCPUs (Intel Xeon).", "Our DFT code, r²SCAN single point, 10 runs (12 atoms): from 12 s (120 k-points, light settings) to 58 s (120 k-points, spin-polarised, light settings) on 4 vCPUs (AMD EPYC), summing to 6.1 min.", "Our DFT code, r²SCAN single point (12 atoms, 120 k-points, spin-polarised, light settings): 14 s on 16 vCPUs (AMD EPYC).", "Our DFT code, r²SCAN relaxation (12 atoms, 144 k-points, 5 steps): 18 s on 16 vCPUs (AMD EPYC).", "Our DFT code, r²SCAN single point with band energies (12 atoms, 144 k-points, bands at 162 k-points): 15 s on 16 vCPUs (AMD EPYC)."]}}